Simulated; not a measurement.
{"formula": "CsCdAuS2", "space_group": "Cmme", "property": "the gap, split-off energies, and Rashba and valley splittings of an insulator", "method": {"name": "a study of the band edges with spin–orbit coupling, starting from the crystal as relaxed in r²SCAN+rVV10", "program": "dft", "settings": {"functional": "r2SCAN"}, "run_in": "r²SCAN with spin–orbit coupling", "as_run": ["The DFT code calculated the crystal again in r²SCAN with spin–orbit coupling, self-consistently and with no atom moved."], "in_general": "The DFT code finds the band edges self-consistently with spin–orbit coupling, on the ground state's structure. A Rashba or other linear coefficient is half the slope at which the spins' branches part, from where time reversal joins them. In r²SCAN, split-off energies lie typically 5% under the measurements in Carrier and Wei (arXiv:cond-mat/0403409). One giant Rashba splitting matches Sakano's photoemission (arXiv:1205.3005). The gaps are too narrow. The DFT code gives the levels and spins. Our own scripts take their differences and slopes, and take the crystal field out of a split-off energy by Hopfield's model."}, "notes": ["The DFT code calculated the crystal again in r²SCAN with spin–orbit coupling, self-consistently and with no atom moved.", "The crystal has an inversion, which with time reversal keeps every level twofold, so no band's spins are split."], "values": {"band_gap_with_spin–orbit_coupling_in_r²SCAN_in_eV": 2.44, "split-off_energy_of_the_valence_edge_in_r²SCAN_in_eV": null, "spin_splitting_at_the_valence_edge_in_r²SCAN_in_meV": 0, "linear_coefficient_of_the_valence_edge's_spin_splitting_in_r²SCAN_in_eV_Å": 0, "share_of_Rashba's_pattern_in_the_valence_edge's_spins_in_r²SCAN_in_%": 0, "share_of_the_valence_edge's_spins_on_one_axis_in_r²SCAN_in_%": null, "overall_share_of_the_valence_edge's_spins_on_one_axis_in_r²SCAN_in_%": null, "split-off_energy_of_the_conduction_edge_in_r²SCAN_in_eV": null, "spin_splitting_at_the_conduction_edge_in_r²SCAN_in_meV": 0, "linear_coefficient_of_the_conduction_edge's_spin_splitting_in_r²SCAN_in_eV_Å": 0, "share_of_Rashba's_pattern_in_the_conduction_edge's_spins_in_r²SCAN_in_%": 0, "share_of_the_conduction_edge's_spins_on_one_axis_in_r²SCAN_in_%": null, "overall_share_of_the_conduction_edge's_spins_on_one_axis_in_r²SCAN_in_%": null, "valley_splitting_of_the_valence_edge_in_r²SCAN_in_meV": 0}, "structure": {"cell": {"a": 6.532, "b": 13.949, "c": 6.056}, "sites": [["Cs", "4g", 0, 0.25, 0.2713], ["Cd", "4a", 0.25, 0, 0], ["Au", "4d", 0, 0, 0.5], ["S", "8m", 0, 0.1103, 0.7869]], "relaxed_in": "r²SCAN+rVV10", "starting_structure": "a measured one from the Crystallography Open Database"}, "notes_on_the_results": {"notes": ["Band gap with the coupling: 2.44 eV, indirect, from the zone-boundary point k = (0, 0, 0.5) to the zone-boundary point k = (0, 1, 0), against 2.58 eV without it. Here k is in the reciprocal axes of the conventional cell.", "Without the coupling, neither edge is a threefold level that lies clear of the other bands, so no split-off energy is given."]}, "run_times": {"this_calculation": ["r²SCAN single point, 2 runs (10 atoms): 12 s (36 k-points) and 30 s (144 k-points) on 4 vCPUs (Intel Xeon).", "r²SCAN single point with band energies, 3 runs (10 atoms, 36 k-points): from 14 s (bands at 20 k-points) to 35 s (bands at 64 k-points) on 4 vCPUs (Intel Xeon), summing to 66 s.", "r²SCAN+SOC single point with band energies (10 atoms, 36 k-points, with a search for the band edges over many further k-points): 19 s on 16 vCPUs (AMD EPYC).", "Together these used 12 vCPU-minutes."]}}